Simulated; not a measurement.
{"series": "A free film of anatase (I4₁/amd) TiO2 with (110) faces, 12 layers of cations thick, at its crystal's own lattice, with n × (H2O taken up) on each face of the cell", "what_changes": "the number n", "about": "These values are gathered from the members' own records, and the series may have further members that aren't given here. A pair of members is compared in the methods that have both. The methods disagree on it if two put it in opposite orders, each by more than any stated margin, and it's otherwise too close to tell if one is within that margin. Signs are counted likewise. A percentage is null where the mean size is within the margin. Agreement between methods doesn't show that they're right.", "quantities": [{"quantity": "the mean surface energy of its two faces, against free H2O at 0 K, in J/m²", "methods_and_checks": ["Single points, in VASP unless another code is named, on r²SCAN+rVV10 structures that the learned potential PET-MAD searched, at 0 K with static nuclei. One-shot HSE06 is HSE06's energy and levels on r²SCAN+rVV10's orbitals, without self-consistency. r²SCAN+rVV10's adsorption energies of water, with no vibrations, against 10 heats measured on oxides' powders: 39% off on average (our mark is 25%), and 10 are too large in size; the changes between them are 59% off (mark 50%), and 26 of 33 go the right way. This missed our marks. r²SCAN+rVV10's adsorption energies of water and ammonia, with no vibrations, against 6 from thermal desorption off single faces of TiO2 and MgO: 24% off on average (our mark is 25%), and 5 are too large in size; the changes between them are 40% off (mark 50%), and 6 of 6 go the right way. This met our marks. r²SCAN+rVV10's surface energies with water, against 7 measured on powders: 62% off on average (our mark is 25%), and 0 are too large in size; the changes between them are 92% off (mark 50%), and 13 of 17 go the right way. This missed our marks. A search with twice the effort, from another seed, found a lower form, by over 0.02 J/m², in 3 of 34 films with an ending or moved ions that keep their phase. The largest gain was 0.09 J/m², or 8% of their mean surface energy. The records give the forms so found, but a film with no such start may have missed as much."], "members": [{"member": "n = 1", "r²SCAN+rVV10": 0.486, "r²SCAN": 0.372, "PBEsol": 0.281, "LDA": 0.268, "one-shot HSE06": 0.327, "HSE06": 0.331}, {"member": "n = 3", "note": "Some of its molecules are on no cation, and its levels depend on how those are turned, so they aren't compared.", "r²SCAN+rVV10": -0.769, "r²SCAN": -0.715, "PBEsol": -0.809, "LDA": -1.258, "one-shot HSE06": -0.537, "HSE06": -0.544}], "agreement": {"margin": 0.02, "all methods": {"on_each_member's_sign": {"agree": 2, "disagree": 0}, "on_each_pair's_order": {"agree": 1, "disagree": 0}}, "r²SCAN against r²SCAN+rVV10": {"on_each_member's_sign": {"agree": 2, "disagree": 0}, "on_each_pair's_order": {"agree": 1, "disagree": 0}, "mean_difference": -0.03, "mean_absolute_difference_as_percent_of_the_mean_size": 13.4, "mean_absolute_difference_in_changes_between_members_as_percent_of_their_mean_size": 13.4}, "PBEsol against r²SCAN+rVV10": {"on_each_member's_sign": {"agree": 2, "disagree": 0}, "on_each_pair's_order": {"agree": 1, "disagree": 0}, "mean_difference": -0.122, "mean_absolute_difference_as_percent_of_the_mean_size": 19.5, "mean_absolute_difference_in_changes_between_members_as_percent_of_their_mean_size": 13.1}, "LDA against r²SCAN+rVV10": {"on_each_member's_sign": {"agree": 2, "disagree": 0}, "on_each_pair's_order": {"agree": 1, "disagree": 0}, "mean_difference": -0.353, "mean_absolute_difference_as_percent_of_the_mean_size": 56.3, "mean_absolute_difference_in_changes_between_members_as_percent_of_their_mean_size": 21.6}, "one-shot HSE06 against r²SCAN+rVV10": {"on_each_member's_sign": {"agree": 2, "disagree": 0}, "on_each_pair's_order": {"agree": 1, "disagree": 0}, "mean_difference": 0.0365, "mean_absolute_difference_as_percent_of_the_mean_size": 31.2, "mean_absolute_difference_in_changes_between_members_as_percent_of_their_mean_size": 31.2}, "HSE06 against r²SCAN+rVV10": {"on_each_member's_sign": {"agree": 2, "disagree": 0}, "on_each_pair's_order": {"agree": 1, "disagree": 0}, "mean_difference": 0.035, "mean_absolute_difference_as_percent_of_the_mean_size": 30.3, "mean_absolute_difference_in_changes_between_members_as_percent_of_their_mean_size": 30.3}}}, {"quantity": "the film's energy over the compound's usual crystal, against free H2O at 0 K, in meV per cation", "methods_and_checks": ["Single points, in VASP unless another code is named, on r²SCAN+rVV10 structures that the learned potential PET-MAD searched, at 0 K with static nuclei. One-shot HSE06 is HSE06's energy and levels on r²SCAN+rVV10's orbitals, without self-consistency. r²SCAN+rVV10's adsorption energies of water, with no vibrations, against 10 heats measured on oxides' powders: 39% off on average (our mark is 25%), and 10 are too large in size; the changes between them are 59% off (mark 50%), and 26 of 33 go the right way. This missed our marks. r²SCAN+rVV10's adsorption energies of water and ammonia, with no vibrations, against 6 from thermal desorption off single faces of TiO2 and MgO: 24% off on average (our mark is 25%), and 5 are too large in size; the changes between them are 40% off (mark 50%), and 6 of 6 go the right way. This met our marks. r²SCAN+rVV10's surface energies with water, against 7 measured on powders: 62% off on average (our mark is 25%), and 0 are too large in size; the changes between them are 92% off (mark 50%), and 13 of 17 go the right way. This missed our marks. A search with twice the effort, from another seed, found a lower form, by over 0.02 J/m², in 3 of 34 films with an ending or moved ions that keep their phase. The largest gain was 0.09 J/m², or 8% of their mean surface energy. The records give the forms so found, but a film with no such start may have missed as much."], "members": [{"member": "n = 1", "r²SCAN+rVV10": 124.2, "r²SCAN": 56.0, "PBEsol": 11.0, "LDA": 35.1, "one-shot HSE06": -4.0, "HSE06": -4.1}, {"member": "n = 3", "note": "Some of its molecules are on no cation, and its levels depend on how those are turned, so they aren't compared.", "r²SCAN+rVV10": -207.7, "r²SCAN": -231.7, "PBEsol": -277.4, "LDA": -368.8, "one-shot HSE06": -232.7, "HSE06": -235.6}], "agreement": {"margin": 3.0, "all methods": {"on_each_member's_sign": {"agree": 1, "disagree": 1}, "on_each_pair's_order": {"agree": 1, "disagree": 0}}, "r²SCAN against r²SCAN+rVV10": {"on_each_member's_sign": {"agree": 2, "disagree": 0}, "on_each_pair's_order": {"agree": 1, "disagree": 0}, "mean_difference": -46.1, "mean_absolute_difference_as_percent_of_the_mean_size": 27.8, "mean_absolute_difference_in_changes_between_members_as_percent_of_their_mean_size": 13.3}, "PBEsol against r²SCAN+rVV10": {"on_each_member's_sign": {"agree": 2, "disagree": 0}, "on_each_pair's_order": {"agree": 1, "disagree": 0}, "mean_difference": -91.4, "mean_absolute_difference_as_percent_of_the_mean_size": 55.1, "mean_absolute_difference_in_changes_between_members_as_percent_of_their_mean_size": 13.1}, "LDA against r²SCAN+rVV10": {"on_each_member's_sign": {"agree": 2, "disagree": 0}, "on_each_pair's_order": {"agree": 1, "disagree": 0}, "mean_difference": -125.0, "mean_absolute_difference_as_percent_of_the_mean_size": 75.4, "mean_absolute_difference_in_changes_between_members_as_percent_of_their_mean_size": 21.7}, "one-shot HSE06 against r²SCAN+rVV10": {"on_each_member's_sign": {"agree": 1, "disagree": 1}, "on_each_pair's_order": {"agree": 1, "disagree": 0}, "mean_difference": -76.6, "mean_absolute_difference_as_percent_of_the_mean_size": 46.2, "mean_absolute_difference_in_changes_between_members_as_percent_of_their_mean_size": 31.1}, "HSE06 against r²SCAN+rVV10": {"on_each_member's_sign": {"agree": 1, "disagree": 1}, "on_each_pair's_order": {"agree": 1, "disagree": 0}, "mean_difference": -78.1, "mean_absolute_difference_as_percent_of_the_mean_size": 47.1, "mean_absolute_difference_in_changes_between_members_as_percent_of_their_mean_size": 30.3}}}, {"quantity": "the energy of the change from the bare film, against free H2O at 0 K, in eV for each (H2O taken up)", "methods_and_checks": ["Single points, in VASP unless another code is named, on r²SCAN+rVV10 structures that the learned potential PET-MAD searched, at 0 K with static nuclei. One-shot HSE06 is HSE06's energy and levels on r²SCAN+rVV10's orbitals, without self-consistency. r²SCAN+rVV10's adsorption energies of water, with no vibrations, against 10 heats measured on oxides' powders: 39% off on average (our mark is 25%), and 10 are too large in size; the changes between them are 59% off (mark 50%), and 26 of 33 go the right way. This missed our marks. r²SCAN+rVV10's adsorption energies of water and ammonia, with no vibrations, against 6 from thermal desorption off single faces of TiO2 and MgO: 24% off on average (our mark is 25%), and 5 are too large in size; the changes between them are 40% off (mark 50%), and 6 of 6 go the right way. This met our marks. r²SCAN+rVV10's surface energies with water, against 7 measured on powders: 62% off on average (our mark is 25%), and 0 are too large in size; the changes between them are 92% off (mark 50%), and 13 of 17 go the right way. This missed our marks. A search with twice the effort, from another seed, found a lower form, by over 0.02 J/m², in 3 of 34 films with an ending or moved ions that keep their phase. The largest gain was 0.09 J/m², or 8% of their mean surface energy. The records give the forms so found, but a film with no such start may have missed as much."], "members": [{"member": "n = 1", "r²SCAN+rVV10": -1.637, "r²SCAN": -1.516, "PBEsol": -1.447, "LDA": -1.831, "one-shot HSE06": -1.412, "HSE06": -1.426}, {"member": "n = 3", "note": "Some of its molecules are on no cation, and its levels depend on how those are turned, so they aren't compared.", "r²SCAN+rVV10": -1.21, "r²SCAN": -1.081, "PBEsol": -1.059, "LDA": -1.418, "one-shot HSE06": -0.928, "HSE06": -0.938}], "agreement": {"margin": 0.03, "all methods": {"on_each_member's_sign": {"agree": 2, "disagree": 0}, "on_each_pair's_order": {"agree": 1, "disagree": 0}}, "r²SCAN against r²SCAN+rVV10": {"on_each_member's_sign": {"agree": 2, "disagree": 0}, "on_each_pair's_order": {"agree": 1, "disagree": 0}, "mean_difference": 0.125, "mean_absolute_difference_as_percent_of_the_mean_size": 8.8, "mean_absolute_difference_in_changes_between_members_as_percent_of_their_mean_size": 1.9}, "PBEsol against r²SCAN+rVV10": {"on_each_member's_sign": {"agree": 2, "disagree": 0}, "on_each_pair's_order": {"agree": 1, "disagree": 0}, "mean_difference": 0.17, "mean_absolute_difference_as_percent_of_the_mean_size": 12.0, "mean_absolute_difference_in_changes_between_members_as_percent_of_their_mean_size": 9.1}, "LDA against r²SCAN+rVV10": {"on_each_member's_sign": {"agree": 2, "disagree": 0}, "on_each_pair's_order": {"agree": 1, "disagree": 0}, "mean_difference": -0.201, "mean_absolute_difference_as_percent_of_the_mean_size": 14.1, "mean_absolute_difference_in_changes_between_members_as_percent_of_their_mean_size": 3.3}, "one-shot HSE06 against r²SCAN+rVV10": {"on_each_member's_sign": {"agree": 2, "disagree": 0}, "on_each_pair's_order": {"agree": 1, "disagree": 0}, "mean_difference": 0.254, "mean_absolute_difference_as_percent_of_the_mean_size": 17.8, "mean_absolute_difference_in_changes_between_members_as_percent_of_their_mean_size": 13.3}, "HSE06 against r²SCAN+rVV10": {"on_each_member's_sign": {"agree": 2, "disagree": 0}, "on_each_pair's_order": {"agree": 1, "disagree": 0}, "mean_difference": 0.242, "mean_absolute_difference_as_percent_of_the_mean_size": 17.0, "mean_absolute_difference_in_changes_between_members_as_percent_of_their_mean_size": 14.3}}}, {"quantity": "the mean surface stress, in N/m", "methods_and_checks": ["Single points, in VASP unless another code is named, on r²SCAN+rVV10 structures that the learned potential PET-MAD searched, at 0 K with static nuclei. One-shot HSE06 is HSE06's energy and levels on r²SCAN+rVV10's orbitals, without self-consistency. It hasn't been checked against measurements. A search with twice the effort, from another seed, found a lower form, by over 0.02 J/m², in 3 of 34 films with an ending or moved ions that keep their phase. The largest gain was 0.09 J/m², or 8% of their mean surface energy. The records give the forms so found, but a film with no such start may have missed as much."], "members": [{"member": "n = 1", "r²SCAN+rVV10": -0.7}, {"member": "n = 3", "note": "Some of its molecules are on no cation, and its levels depend on how those are turned, so they aren't compared.", "r²SCAN+rVV10": 0.38}]}]}